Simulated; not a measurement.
{"formula": "InSiTe3", "space_group": "C2/m", "property": "lattice thermal conductivity", "of": {"temperature_K": 600}, "method": {"name": "the phonons' Boltzmann equation with three-phonon, four-phonon and isotope scattering, and wave-like tunnelling between branches, on forces from r²SCAN+rVV10", "program": "The DFT code, phono3py 4.13 and FourPhonon 1.3, with our own scripts for the force constants", "known_error": "In our test of r²SCAN+rVV10 near 300 K on 14 crystals of layers or chains, and none of molecules, it was typically a factor of 1.4 from the measured value, and mostly too high."}, "notes": ["The crystal is taken as perfectly ordered, and any mixing of its elements on one kind of site, as in a solid solution, would usually lower the conductivity, and greatly if their masses differ widely.", "The conductivity is a mean over directions, for the perfect lattice as it is at 0 K, whether or not that survives to this temperature.", "The force constants were fitted to the forces in 142 randomly displaced supercells, with Born charges found by perturbation theory with r²SCAN.", "Across weak bonds the value is the least sure: in three layered crystals, other random supercells moved it by 11 to 24%, and the ratio of the best direction to the worst by up to 37%.", "The strongest bonds set the cubic forces' share, which says little of a loosely held atom.", "The carriers' medians are weighted by the heat that each mode carries, and that of the free path needn't be the product of the other two. These medians follow whichever modes still carry the heat, so more scattering can raise them.", "The carriers' speed along a direction is only its part that way, and the figures that name no direction are of the mean.", "Branches are counted from the lowest at each wavevector.", "The phonons' mesh has 990 wavevectors, and a listed mode's share of the heat is that of all its equivalent wavevectors together. The modes nearest Γ also stand for the longer waves that the mesh misses, so their shares, and those of the lowest frequencies, depend on the mesh.", "Tunnelling between branches is in the conductivity, and is left out of the shares of the heat and of the medians.", "The grains' walls are taken to scatter every phonon. The values by axis within one grain have the bulk crystal's tunnelling.", "An element's sites are numbered in the order in which the structure lists them.", "Wavevectors q are in the reciprocal axes of the conventional cell.", "The values leave out spin–orbit coupling.", "The remaining notes are on the crystal's structure and ground state.", "Without spin–orbit coupling, a narrow gap in r²SCAN+rVV10 of a compound of Sb, Te, Hg or Tl can be too wide as well as too narrow.", "With spin–orbit coupling a gap in r²SCAN+rVV10 is usually too narrow, so it needn't be nearer the real one than the gap without."], "caution": "Some of these results are doubtful; see the notes after them.", "structure": {"cell": {"a": 7.067, "b": 12.245, "c": 7.675, "beta": 107.58}, "sites": [["In", "4g", 0, 0.1669, 0], ["Si", "4i", 0.4477, 0, 0.8418], ["Te", "4i", 0.2461, 0, 0.2591], ["Te", "8j", 0.2449, 0.1696, 0.7413]], "relaxed_in": "r²SCAN+rVV10", "starting_structure": "a calculated one from the Alexandria database"}, "values": {"conductivity_W_per_m_K": 1.2, "conductivity_by_axis_W_per_m_K": {"a": 1.5, "b": 1.5, "c": 0.58}, "principal_conductivities_W_per_m_K": [0.47, 1.5, 1.5], "isotopically_pure_conductivity_W_per_m_K": 1.2, "conductivity_in_100_nm_grains_W_per_m_K": 0.86, "conductivity_by_axis_within_one_100_nm_grain_W_per_m_K": {"a": 1.2, "b": 1.1, "c": 0.38}, "frequency_below_which_heat_is_carried_in_100_nm_grains_cm-1": {"50%": 31, "90%": 63}, "percent_of_heat_by_the_lowest_three_branches_in_100_nm_grains": 69, "lattice_thermal_diffusivity_mm2_per_s": 0.9, "isochoric_heat_capacity_MJ_per_m3_K": 1.29, "heat_carriers": {"median_free_path_nm": 25, "median_speed_km_per_s": 2.0, "median_lifetime_ps": 12, "percent_of_heat_capacity_that_carries_half_the_heat": 0.73}, "heat_carriers_along_the_best_direction": {"median_speed_km_per_s": 1.8, "median_lifetime_ps": 8.5, "percent_of_heat_capacity_that_carries_half_the_heat": 0.49}, "heat_carriers_along_the_worst_direction": {"median_speed_km_per_s": 1.4, "median_lifetime_ps": 38, "percent_of_heat_capacity_that_carries_half_the_heat": 0.08}, "frequency_below_which_heat_is_carried_cm-1": {"50%": 26, "90%": 57}, "percent_of_heat_by_frequency_cm-1": {"0 to 20": 32, "20 to 30": 27, "30 to 40": 14, "40 to 50": 12, "50 to 60": 7, "60 to 70": 2, "70 to 80": 1, "over 80": 5}, "percent_of_heat_by_branch": {"1": 20, "2": 26, "3": 29, "4": 13, "5": 3, "6": 1, "7 to 30": 7}, "modes_that_carry_the_most_heat": [{"branch": 3, "at": "q = (0, 1/5, 1/9)", "equivalent_wavevectors": 4, "frequency_cm-1": 22, "speed_km_per_s": 3.5, "lifetime_ps": 27, "percent_of_heat": 2.8}, {"branch": 3, "at": "q = (1/11, 0, 0)", "equivalent_wavevectors": 2, "frequency_cm-1": 16, "speed_km_per_s": 3.7, "lifetime_ps": 45, "percent_of_heat": 2.5}, {"branch": 3, "at": "q = (0, 1/5, 0)", "equivalent_wavevectors": 2, "frequency_cm-1": 21, "speed_km_per_s": 3.7, "lifetime_ps": 34, "percent_of_heat": 2.5}, {"branch": 3, "at": "q = (1/11, 0, −1/9)", "equivalent_wavevectors": 2, "frequency_cm-1": 16, "speed_km_per_s": 3.5, "lifetime_ps": 34, "percent_of_heat": 2.0}, {"branch": 3, "at": "q = (1/11, 1/5, 0)", "equivalent_wavevectors": 4, "frequency_cm-1": 26, "speed_km_per_s": 3.6, "lifetime_ps": 18, "percent_of_heat": 2.0}, {"branch": 3, "at": "q = (0, 0, 1/9)", "equivalent_wavevectors": 2, "frequency_cm-1": 12, "speed_km_per_s": 2.2, "lifetime_ps": 83, "percent_of_heat": 1.8}, {"branch": 3, "at": "q = (1/11, 1/5, −1/9)", "equivalent_wavevectors": 4, "frequency_cm-1": 27, "speed_km_per_s": 3.5, "lifetime_ps": 16, "percent_of_heat": 1.7}, {"branch": 2, "at": "q = (1/11, 0, −1/9)", "equivalent_wavevectors": 2, "frequency_cm-1": 10, "speed_km_per_s": 2.0, "lifetime_ps": 87, "percent_of_heat": 1.6}], "heat_capacity_weighted_anharmonic_linewidth_percent_of_frequency": 5.1, "cubic_forces_at_classical_thermal_displacements_percent_of_harmonic": 26, "four_phonon_percent_of_heat_carrying_phonons_scattering": 12, "tunnelling_percent_of_conductivity": 11}, "ground_state": {"method": "r²SCAN+rVV10", "program": "dft", "energy_above_hull_meV_per_atom": 0, "magnetic_order": "none"}, "notes_on_the_results": {"notes": ["The direction of the lowest principal value lies along the normal to a and b.", "The conductivity would be 13% higher without four-phonon scattering, and 1% lower in the relaxation-time approximation.", "Our own correction for the longest sound waves, which phono3py's mesh samples poorly, gives 11% of the conductivity.", "Tunnelling isn't calculated again for the mean values without four-phonon scattering, with one isotope of each element and in grains, but is held at 0.13 W/(m K).", "By the fitted force constants, the lowest optical mode at Γ is 40 cm⁻¹, with 56% of its kinetic energy on Te (41% on Te2 and 14% on Te1) and 44% on In; and the lowest mode of the waves that double the cell, at q = (0, 0, 1/2), is 16 cm⁻¹, moving the atoms mostly along a, with 71% of its kinetic energy on Te (47% on Te2 and 24% on Te1) and 24% on In. Under 40 cm⁻¹ the fit can be off by tens of cm⁻¹, and can hide a weak instability.", "At 600 K its phonons are strongly damped. Heat then also shifts their frequencies, which is left out, and can change the value by a third or more.", "A separate calculation of its harmonic spectrum, by frozen waves, found no imaginary mode at its own wavevectors."]}, "run_times": {"this_property": ["Drawing of randomly displaced supercells: 1 s on 4 vCPUs (Intel Xeon).", "r²SCAN+rVV10 single point, 142 runs: from 8 s (30 atoms, 2×2×2 k-mesh) to 77 s (50 atoms, 16 k-points) on 16 vCPUs, summing to 40 min.", "r²SCAN+rVV10 single point, 4 runs (30 atoms, 6 k-points): 17 s each on 4 vCPUs (AMD EPYC), summing to 68 s.", "r²SCAN DFPT permittivity and Born charges with their ground state (10 atoms, 80 k-points, 7×7×7 k-mesh for the density and further k-points of its own for the field's response): 2.8 min on 16 vCPUs (AMD EPYC).", "phono3py and FourPhonon, phonon Boltzmann transport with three-phonon scattering and randomly sampled four-phonon processes, after a fit of force constants to given forces (10 atoms, 990 three-phonon q-points): 5.5 min on 16 vCPUs (AMD EPYC).", "Together these used 13 vCPU-hours."]}}